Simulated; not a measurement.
{"pair": "Co–Tl", "atomic_numbers": [27, 81], "series": ["Short-range repulsion between Co and another atom", "Short-range repulsion between Tl and another atom"], "about": "The energy of two neutral atoms as they're pushed together, over that of the separate atoms in the same method. It sets how an ion scatters and slows in plasma etching, sputtering and implantation. Each value is that of the lowest electronic state found with the nuclei at rest. A real collision can be too fast to stay in that state, and can eject electrons, and in a solid the neighbours change the last few eV.", "method": "All-electron calculations in PySCF, spin-unrestricted, with scalar relativity (spin-free X2C), Gaussian nuclei, density fitting and no spin–orbit coupling. The basis is Dyall's uncontracted all-electron triple-zeta one, to which we added even-tempered diffuse functions, and d and f functions in its gaps. It has no counterpoise correction. Of the functionals, r²SCAN is the main one, and only ωB97M-V has a term for dispersion.", "search": "At each distance r²SCAN searched the spins and the numbers of filled σ, π, δ and φ orbitals, in the like double-zeta basis, with real orbitals and the symmetry C2v. It moved one electron at a time, tried the neighbouring distances' configurations and orbitals, and tried opposite spins on the two atoms. The other methods ranked up to twelve of its configurations within 2 eV of its lowest, in that basis. Its own lowest few and each of theirs were then run in the triple-zeta basis, where each method gives its lowest. They all start from r²SCAN's orbitals, so they can miss a state that it puts higher or lacks, as where Hartree–Fock would part the two spins further, or slide into another of the same symmetry. No solution's stability was tested, so one may be a saddle point, and too high. For each free atom, up to eight within 2 eV were run in every method. A d-block atom was also run from every high-spin filling of its s and d orbitals, and of their hybrids. Under about 100 eV, Hartree–Fock then made a like search of its own for the pair, and gives the lower of its two results. MP2 and CCSD(T) weren't run on that search's states.", "correlated_methods": "CCSD(T) is unrestricted MP2 in the triple-zeta basis, plus the difference between CCSD(T) and MP2 in the double-zeta one, without its highest empty orbitals. For the pair it's the lowest over the configurations that are lowest in r²SCAN, ωB97M-V or MP2. A run with an amplitude over 0.6 has broken down, and isn't counted, for the pair or for an atom. CCSD(T) also needs the same Hartree–Fock determinant in both bases. So under 100 eV it isn't given where a jump in the difference between their MP2 correlation energies suggests otherwise, as at about 0.2% of points. MP2 and CCSD(T) correlate the outer 22 of the 108 electrons, and are given only at distances where a gap still lies between those and the rest. In MP2 tests of four heavy pairs that freeze shallow shells, that raised the repulsion by up to 4% at 20 to 110 eV, and by up to 16% at a few eV.", "formulas": "ZBL, Kr–C and Molière aren't calculations of this pair. They're the general screened Coulomb formulas that simulators of sputtering and implantation use, with the last two on Firsov's screening length, as in SDTrimSP's manual (Mutzke et al., report IPP 2019-02).", "numerical_checks": "A sample of 89 pairs was searched again, about twice as widely. Atoms with open d shells are the hardest to search, and there is one such atom in 39 of those pairs, and two in 14. Of the sample's 1845 distances, the second search was over 0.05 eV lower at 5 (at worst by 0.08 eV, for Mg–La at 2.2 Å, or 4% of its energy of 2.11 eV), and the first at 4 (at worst by 0.12 eV, for Br–Zr at 2 Å, or 7.1% of its energy of -1.67 eV). At 24 test geometries of 12 pairs, a much finer grid, exact integrals on the same density, and dropping fewer nearly dependent functions each moved r²SCAN's repulsion by at most 0.004 eV, and at most 0.7%.", "lab_check": "This sort of pair hasn't been checked against measurements, which we have only for pairs of noble gases. Pairs of noble gases missed our check against 26 curves of 14 pairs, which were fitted to the scattering of fast beams between 1954 and 1974, and mostly come from one review (Leonas, Sov. Phys. Usp. 15, 266 (1973)). At the middles of those curves, from 0.4 to 78 eV, r²SCAN's closest approach is off by a mean 5.4% (the mark was 5%, the signed mean is +3.7% and the worst 13%), CCSD(T)'s by 5.4% and the ZBL formula's by 9.7%. In its changes between pairs, of a mean 0.61 Å, r²SCAN is off by 21% (the mark was a third), with the right sign in 219 of the 222 over 0.1 Å.", "doubts": ["CCSD(T) puts the free Co atom's configuration that is lowest in r²SCAN 0.7 eV over another. So the two methods' curves end in unlike atoms, and r²SCAN's last few eV are less sure, as are the formulas' errors against them.", "All the methods lack spin–orbit coupling, which is strong in Tl. In rough tests of six pairs with W, Pt, Pb or Bi (smeared r²SCAN without spin, in the double-zeta basis), it raised the repulsion by 8 to 48% at 2 to 5 eV, and moved it by up to 5% near 35 eV, and by at most 0.6% over 200 eV. So the last few eV are probably too low, and the free atom's spin needn't be the real one's.", "Some of these results are doubtful; see the notes after them."], "free_atoms_in_r²SCAN": {"Co": {"spin": 3, "highest_filled_level_eV": -4.22}, "Tl": {"spin": 1, "highest_filled_level_eV": -2.89}}, "energies_eV": [{"distance_Å": 0.35, "r²SCAN": 7771.3, "LDA": 7752.5, "PBE0": 7766.2, "ωB97M-V": 7770.6, "Hartree–Fock": 7775.6, "ZBL": 8492.4, "Kr–C": 7712.0, "Molière": 8721.5}, {"distance_Å": 0.4, "r²SCAN": 5297.9, "LDA": 5282.7, "PBE0": 5294.0, "ωB97M-V": 5297.6, "Hartree–Fock": 5301.3, "ZBL": 5862.6, "Kr–C": 5279.9, "Molière": 6244.6}, {"distance_Å": 0.45, "r²SCAN": 3740.6, "LDA": 3727.5, "PBE0": 3737.6, "ωB97M-V": 3740.5, "Hartree–Fock": 3744.7, "ZBL": 4161.2, "Kr–C": 3711.9, "Molière": 4567.0}, {"distance_Å": 0.5, "r²SCAN": 2701.9, "LDA": 2690.7, "PBE0": 2699.7, "ωB97M-V": 2702.4, "Hartree–Fock": 2707.2, "ZBL": 3020.9, "Kr–C": 2667.4, "Molière": 3392.4}, {"distance_Å": 0.6, "r²SCAN": 1440.5, "LDA": 1432.2, "PBE0": 1439.1, "ωB97M-V": 1441.2, "Hartree–Fock": 1445.2, "ZBL": 1677.9, "Kr–C": 1451.5, "Molière": 1934.8}, {"distance_Å": 0.7, "r²SCAN": 797.9, "LDA": 791.7, "PBE0": 797.2, "ωB97M-V": 798.7, "Hartree–Fock": 802.5, "ZBL": 982.3, "Kr–C": 833.0, "Molière": 1137.9}, {"distance_Å": 0.8, "r²SCAN": 468.0, "LDA": 463.1, "PBE0": 467.9, "ωB97M-V": 469.1, "Hartree–Fock": 473.5, "MP2": 468.3, "CCSD(T)": 469.4, "ZBL": 598.1, "Kr–C": 496.7, "Molière": 683.8}, {"distance_Å": 0.9, "r²SCAN": 287.9, "LDA": 283.5, "PBE0": 288.0, "ωB97M-V": 289.1, "Hartree–Fock": 294.5, "MP2": 288.3, "CCSD(T)": 289.7, "ZBL": 375.6, "Kr–C": 304.6, "Molière": 417.5}, {"distance_Å": 1.0, "r²SCAN": 182.8, "LDA": 178.8, "PBE0": 183.1, "ωB97M-V": 184.1, "Hartree–Fock": 189.6, "MP2": 182.7, "CCSD(T)": 184.7, "ZBL": 242.0, "Kr–C": 190.7, "Molière": 258.1}, {"distance_Å": 1.1, "r²SCAN": 118.2, "LDA": 114.7, "PBE0": 118.6, "ωB97M-V": 119.4, "Hartree–Fock": 124.7, "MP2": 118.0, "CCSD(T)": 119.9, "ZBL": 159.5, "Kr–C": 121.2, "Molière": 161.2}, {"distance_Å": 1.2, "r²SCAN": 76.78, "LDA": 73.57, "PBE0": 77.56, "ωB97M-V": 78.26, "Hartree–Fock": 83.56, "MP2": 76.99, "CCSD(T)": 78.55, "ZBL": 107.2, "Kr–C": 77.96, "Molière": 101.5}, {"distance_Å": 1.3, "r²SCAN": 49.46, "LDA": 46.11, "PBE0": 50.48, "ωB97M-V": 51.1, "Hartree–Fock": 56.36, "MP2": 50.05, "CCSD(T)": 50.77, "ZBL": 73.44, "Kr–C": 50.61, "Molière": 64.38}, {"distance_Å": 1.4, "r²SCAN": 31.71, "LDA": 28.59, "PBE0": 32.79, "ωB97M-V": 33.31, "Hartree–Fock": 38.03, "MP2": 31.38, "CCSD(T)": 32.71, "ZBL": 51.14, "Kr–C": 33.1, "Molière": 41.07}, {"distance_Å": 1.5, "r²SCAN": 20.33, "LDA": 17.42, "PBE0": 21.28, "ωB97M-V": 21.8, "Hartree–Fock": 25.71, "MP2": 19.27, "CCSD(T)": 21.45, "ZBL": 36.15, "Kr–C": 21.78, "Molière": 26.33}, {"distance_Å": 1.6, "r²SCAN": 12.52, "LDA": 10.32, "PBE0": 13.47, "ωB97M-V": 13.94, "Hartree–Fock": 17.54, "MP2": 11.67, "CCSD(T)": 13.86, "ZBL": 25.91, "Kr–C": 14.41, "Molière": 16.96}, {"distance_Å": 1.8, "r²SCAN": 4.046, "LDA": 2.319, "PBE0": 4.881, "ωB97M-V": 5.25, "Hartree–Fock": 8.363, "MP2": 3.406, "CCSD(T)": 4.971, "ZBL": 13.79, "Kr–C": 6.378, "Molière": 7.115}, {"distance_Å": 2.0, "r²SCAN": 0.378, "LDA": -0.888, "PBE0": 1.019, "ωB97M-V": 1.339, "Hartree–Fock": 4.051, "MP2": 0.185, "CCSD(T)": 1.204, "ZBL": 7.636, "Kr–C": 2.861, "Molière": 3.022}, {"distance_Å": 2.2, "r²SCAN": -1.252, "LDA": -2.155, "PBE0": -0.676, "ωB97M-V": -0.384, "Hartree–Fock": 1.854, "MP2": -0.718, "CCSD(T)": -0.394, "ZBL": 4.357, "Kr–C": 1.297, "Molière": 1.297}, {"distance_Å": 2.4, "r²SCAN": -1.873, "LDA": -2.664, "PBE0": -1.345, "ωB97M-V": -1.071, "Hartree–Fock": 0.798, "MP2": -1.289, "CCSD(T)": -1.029, "ZBL": 2.543, "Kr–C": 0.593, "Molière": 0.561}], "closest_approach": {"about": "The turning point of a head-on collision with that energy in the centre-of-mass frame, by interpolating each method's energies.", "values": [{"energy_eV": 1, "distance_Å": {"r²SCAN": 1.952, "LDA": 1.862, "PBE0": 2.002, "ωB97M-V": 2.028, "Hartree–Fock": 2.348, "MP2": 1.922, "CCSD(T)": 2.018, "ZBL": 2.762, "Kr–C": 2.266, "Molière": 2.262}, "formulas'_errors_in_%_of_r²SCAN's_distance": {"ZBL": 41.5, "Kr–C": 16.1, "Molière": 15.9}, "of_the_methods_but_Hartree–Fock": {"spread_in_%_of_r²SCAN's_distance": 8.5, "against_ZBL": "all stop the atoms closer together"}}, {"energy_eV": 3, "distance_Å": {"r²SCAN": 1.843, "LDA": 1.773, "PBE0": 1.878, "ωB97M-V": 1.895, "Hartree–Fock": 2.079, "MP2": 1.817, "CCSD(T)": 1.883, "ZBL": 2.338, "Kr–C": 1.988, "Molière": 2.002}, "formulas'_errors_in_%_of_r²SCAN's_distance": {"ZBL": 26.9, "Kr–C": 7.9, "Molière": 8.6}, "of_the_methods_but_Hartree–Fock": {"spread_in_%_of_r²SCAN's_distance": 6.6, "against_ZBL": "all stop the atoms closer together"}}, {"energy_eV": 10, "distance_Å": {"r²SCAN": 1.644, "LDA": 1.606, "PBE0": 1.662, "ωB97M-V": 1.671, "Hartree–Fock": 1.751, "MP2": 1.628, "CCSD(T)": 1.668, "ZBL": 1.907, "Kr–C": 1.689, "Molière": 1.721}, "formulas'_errors_in_%_of_r²SCAN's_distance": {"ZBL": 16.0, "Kr–C": 2.7, "Molière": 4.7}, "of_the_methods_but_Hartree–Fock": {"spread_in_%_of_r²SCAN's_distance": 4.0, "against_ZBL": "all stop the atoms closer together"}}, {"energy_eV": 30, "distance_Å": {"r²SCAN": 1.413, "LDA": 1.39, "PBE0": 1.421, "ωB97M-V": 1.425, "Hartree–Fock": 1.46, "MP2": 1.409, "CCSD(T)": 1.42, "ZBL": 1.556, "Kr–C": 1.423, "Molière": 1.471}, "formulas'_errors_in_%_of_r²SCAN's_distance": {"ZBL": 10.1, "Kr–C": 0.8, "Molière": 4.1}, "of_the_methods_but_Hartree–Fock": {"spread_in_%_of_r²SCAN's_distance": 2.5, "against_ZBL": "all stop the atoms closer together"}}, {"energy_eV": 100, "distance_Å": {"r²SCAN": 1.139, "LDA": 1.131, "PBE0": 1.14, "ωB97M-V": 1.142, "Hartree–Fock": 1.155, "MP2": 1.139, "CCSD(T)": 1.143, "ZBL": 1.218, "Kr–C": 1.143, "Molière": 1.203}, "formulas'_errors_in_%_of_r²SCAN's_distance": {"ZBL": 7.0, "Kr–C": 0.4, "Molière": 5.7}, "of_the_methods_but_Hartree–Fock": {"spread_in_%_of_r²SCAN's_distance": 1.0, "against_ZBL": "all stop the atoms closer together"}}, {"energy_eV": 300, "distance_Å": {"r²SCAN": 0.891, "LDA": 0.888, "PBE0": 0.891, "ωB97M-V": 0.892, "Hartree–Fock": 0.896, "MP2": 0.892, "CCSD(T)": 0.892, "ZBL": 0.95, "Kr–C": 0.903, "Molière": 0.968}, "formulas'_errors_in_%_of_r²SCAN's_distance": {"ZBL": 6.6, "Kr–C": 1.3, "Molière": 8.7}, "of_the_methods_but_Hartree–Fock": {"spread_in_%_of_r²SCAN's_distance": 0.5, "against_ZBL": "all stop the atoms closer together"}}, {"energy_eV": 1000, "distance_Å": {"r²SCAN": 0.661, "LDA": 0.66, "PBE0": 0.661, "ωB97M-V": 0.661, "Hartree–Fock": 0.661, "ZBL": 0.697, "Kr–C": 0.666, "Molière": 0.725}, "formulas'_errors_in_%_of_r²SCAN's_distance": {"ZBL": 5.4, "Kr–C": 0.8, "Molière": 9.7}, "of_the_methods_but_Hartree–Fock": {"spread_in_%_of_r²SCAN's_distance": 0.2, "against_ZBL": "all stop the atoms closer together"}}, {"energy_eV": 3000, "distance_Å": {"r²SCAN": 0.4838, "LDA": 0.4832, "PBE0": 0.4837, "ωB97M-V": 0.4838, "Hartree–Fock": 0.484, "ZBL": 0.501, "Kr–C": 0.4819, "Molière": 0.521}, "formulas'_errors_in_%_of_r²SCAN's_distance": {"ZBL": 3.6, "Kr–C": -0.4, "Molière": 7.8}, "of_the_methods_but_Hartree–Fock": {"spread_in_%_of_r²SCAN's_distance": 0.1, "against_ZBL": "all stop the atoms closer together"}}]}, "momentum_transfer_cross_section": {"about": "The classical scattering integral of 1 − cos θ over the impact area, at that energy in the centre-of-mass frame, by our own quadrature. A calculated curve counts only where it's positive, so the pair's attraction is left out. The nuclear stopping is the energy that the moving atom loses to one at rest, integrated over the impact area, and so is that area times half its loss in a head-on collision. It's for the elements' mean masses, and leaves out electronic stopping.", "values": [{"energy_eV": 100, "area_Å²": {"r²SCAN": 4.7, "LDA": 4.62, "PBE0": 4.72, "ωB97M-V": 4.73, "MP2": 4.71, "CCSD(T)": 4.73, "ZBL": 5.39, "Kr–C": 4.69, "Molière": 5.13}, "formulas'_errors_in_%_of_r²SCAN's_area": {"ZBL": 14.7, "Kr–C": -0.2, "Molière": 9.1}, "nuclear_stopping": {"Co on Tl": {"energy_in_the_laboratory_eV": 129, "eV_Å²": {"r²SCAN": 210.0, "ZBL": 241.0}}, "Tl on Co": {"energy_in_the_laboratory_eV": 447, "eV_Å²": {"r²SCAN": 729.0, "ZBL": 837.0}}}}, {"energy_eV": 300, "area_Å²": {"r²SCAN": 2.97, "LDA": 2.94, "PBE0": 2.97, "ωB97M-V": 2.97, "MP2": 2.97, "CCSD(T)": 2.98, "ZBL": 3.35, "Kr–C": 3.01, "Molière": 3.41}, "formulas'_errors_in_%_of_r²SCAN's_area": {"ZBL": 12.9, "Kr–C": 1.4, "Molière": 15.0}, "nuclear_stopping": {"Co on Tl": {"energy_in_the_laboratory_eV": 387, "eV_Å²": {"r²SCAN": 399.0, "ZBL": 450.0}}, "Tl on Co": {"energy_in_the_laboratory_eV": 1340, "eV_Å²": {"r²SCAN": 1380.0, "ZBL": 1560.0}}}}, {"energy_eV": 1000, "area_Å²": {"r²SCAN": 1.66, "LDA": 1.65, "PBE0": 1.65, "ωB97M-V": 1.66, "ZBL": 1.86, "Kr–C": 1.7, "Molière": 2.0}, "formulas'_errors_in_%_of_r²SCAN's_area": {"ZBL": 12.3, "Kr–C": 2.5, "Molière": 20.5}, "nuclear_stopping": {"Co on Tl": {"energy_in_the_laboratory_eV": 1288, "eV_Å²": {"r²SCAN": 741.0, "ZBL": 832.0}}, "Tl on Co": {"energy_in_the_laboratory_eV": 4468, "eV_Å²": {"r²SCAN": 2570.0, "ZBL": 2890.0}}}}, {"energy_eV": 3000, "area_Å²": {"r²SCAN": 0.922, "LDA": 0.92, "PBE0": 0.921, "ωB97M-V": 0.922, "ZBL": 1.0, "Kr–C": 0.923, "Molière": 1.09}, "formulas'_errors_in_%_of_r²SCAN's_area": {"ZBL": 8.6, "Kr–C": 0.1, "Molière": 18.6}, "nuclear_stopping": {"Co on Tl": {"energy_in_the_laboratory_eV": 3865, "eV_Å²": {"r²SCAN": 1240.0, "ZBL": 1350.0}}, "Tl on Co": {"energy_in_the_laboratory_eV": 13404, "eV_Å²": {"r²SCAN": 4290.0, "ZBL": 4660.0}}}}]}, "electronic_states": {"about": "In r²SCAN. The screening is the energy as a share of the bare nuclei's repulsion. The spin is the excess of electrons with one spin over those with the other, or 2S. Where S² is well over S(S + 1), the determinant mixes several spin states, and its spin needn't be the true ground state's. Other methods' spins are given where their lowest configuration's differs. A dipole is positive if the second atom's end is. The next configuration's energy is over the lowest's, and is given only where one that was run lies within 1 eV. It has to differ in its numbers of σ, π, δ or φ electrons, or of doubly filled orbitals.", "values": [{"distance_Å": 0.35, "screening": 0.0864, "electrons": "38 σ, 46 π, 20 δ, 4 φ", "spin": 2, "S²": 2.01, "highest_filled_level_eV": -2.64, "dipole_D": -3.75, "next_configuration_eV": 0.09, "starts_tried": 17}, {"distance_Å": 0.4, "screening": 0.0673, "electrons": "39 σ, 45 π, 20 δ, 4 φ", "spin": 2, "S²": 2.01, "highest_filled_level_eV": -2.77, "dipole_D": -1.59, "spin_in_other_methods": {"LDA": 0, "ωB97M-V": 0}, "next_configuration_eV": 0.33, "starts_tried": 17}, {"distance_Å": 0.45, "screening": 0.0535, "electrons": "40 σ, 44 π, 20 δ, 4 φ", "spin": 0, "S²": 0.0, "highest_filled_level_eV": -3.52, "dipole_D": 1.22, "next_configuration_eV": 0.51, "starts_tried": 9}, {"distance_Å": 0.5, "screening": 0.0429, "electrons": "40 σ, 44 π, 20 δ, 4 φ", "spin": 0, "S²": 0.0, "highest_filled_level_eV": -4.83, "dipole_D": 2.54, "starts_tried": 7}, {"distance_Å": 0.6, "screening": 0.0274, "electrons": "40 σ, 44 π, 20 δ, 4 φ", "spin": 0, "S²": 0.0, "highest_filled_level_eV": -4.98, "dipole_D": 3.35, "starts_tried": 7}, {"distance_Å": 0.7, "screening": 0.0177, "electrons": "40 σ, 44 π, 20 δ, 4 φ", "spin": 0, "S²": 0.0, "highest_filled_level_eV": -4.66, "dipole_D": 3.72, "starts_tried": 8}, {"distance_Å": 0.8, "screening": 0.0119, "electrons": "39 σ, 45 π, 20 δ, 4 φ", "spin": 2, "S²": 2.01, "highest_filled_level_eV": -4.22, "dipole_D": 0.71, "spin_in_other_methods": {"LDA": 0, "ωB97M-V": 0, "MP2": 0, "CCSD(T)": 0}, "next_configuration_eV": 0.21, "starts_tried": 18}, {"distance_Å": 0.9, "screening": 0.00823, "electrons": "39 σ, 45 π, 20 δ, 4 φ", "spin": 2, "S²": 2.02, "highest_filled_level_eV": -5.0, "dipole_D": 1.7, "next_configuration_eV": 0.46, "starts_tried": 16}, {"distance_Å": 1.0, "screening": 0.0058, "electrons": "38 σ, 46 π, 20 δ, 4 φ", "spin": 2, "S²": 2.02, "highest_filled_level_eV": -4.94, "dipole_D": -1.55, "spin_in_other_methods": {"Hartree–Fock": 4}, "next_configuration_eV": 0.36, "starts_tried": 16}, {"distance_Å": 1.1, "screening": 0.00413, "electrons": "38 σ, 46 π, 20 δ, 4 φ", "spin": 2, "S²": 2.01, "highest_filled_level_eV": -4.95, "dipole_D": -1.48, "spin_in_other_methods": {"Hartree–Fock": 4}, "next_configuration_eV": 0.02, "starts_tried": 22}, {"distance_Å": 1.2, "screening": 0.00293, "electrons": "39 σ, 45 π, 20 δ, 4 φ", "spin": 2, "S²": 2.13, "highest_filled_level_eV": -4.61, "dipole_D": -0.27, "spin_in_other_methods": {"LDA": 0, "Hartree–Fock": 4}, "next_configuration_eV": 0.23, "starts_tried": 18}, {"distance_Å": 1.3, "screening": 0.00204, "electrons": "40 σ, 44 π, 20 δ, 4 φ", "spin": 0, "S²": 0.0, "highest_filled_level_eV": -4.27, "dipole_D": -0.29, "spin_in_other_methods": {"Hartree–Fock": 4}, "next_configuration_eV": 0.38, "starts_tried": 18}, {"distance_Å": 1.4, "screening": 0.00141, "electrons": "40 σ, 44 π, 20 δ, 4 φ", "spin": 0, "S²": 0.0, "highest_filled_level_eV": -4.18, "dipole_D": -0.53, "spin_in_other_methods": {"Hartree–Fock": 4, "MP2": 2}, "next_configuration_eV": 0.71, "starts_tried": 17}, {"distance_Å": 1.5, "screening": 0.000968, "electrons": "40 σ, 44 π, 20 δ, 4 φ", "spin": 0, "S²": 0.31, "highest_filled_level_eV": -3.56, "dipole_D": -0.22, "spin_in_other_methods": {"Hartree–Fock": 4}, "next_configuration_eV": 0.17, "starts_tried": 21}, {"distance_Å": 1.6, "screening": 0.000636, "electrons": "41 σ, 44 π, 19 δ, 4 φ", "spin": 2, "S²": 2.11, "highest_filled_level_eV": -4.16, "dipole_D": 0.75, "spin_in_other_methods": {"LDA": 0, "Hartree–Fock": 4}, "next_configuration_eV": 0.46, "starts_tried": 18}, {"distance_Å": 1.8, "screening": 0.000231, "electrons": "41 σ, 44 π, 19 δ, 4 φ", "spin": 2, "S²": 2.09, "highest_filled_level_eV": -4.08, "dipole_D": 0.98, "spin_in_other_methods": {"Hartree–Fock": 6}, "next_configuration_eV": 0.61, "starts_tried": 16}, {"distance_Å": 2.0, "screening": 2.4e-05, "electrons": "41 σ, 44 π, 19 δ, 4 φ", "spin": 2, "S²": 2.05, "highest_filled_level_eV": -4.19, "dipole_D": 0.76, "next_configuration_eV": 0.36, "starts_tried": 22}, {"distance_Å": 2.2, "screening": -8.74e-05, "electrons": "41 σ, 44 π, 19 δ, 4 φ", "spin": 2, "S²": 2.09, "highest_filled_level_eV": -4.25, "dipole_D": 0.55, "next_configuration_eV": 0.24, "starts_tried": 23}, {"distance_Å": 2.4, "screening": -0.000143, "electrons": "41 σ, 44 π, 19 δ, 4 φ", "spin": 2, "S²": 2.14, "highest_filled_level_eV": -4.26, "dipole_D": 0.7, "next_configuration_eV": 0.17, "starts_tried": 20}]}, "convergence_with_the_basis": [{"distance_Å": 0.5, "r²SCAN_eV": {"double_zeta": 2750.4, "triple_zeta": 2701.9, "quadruple_zeta": 2698.0}, "triple_over_quadruple_in_%": 0.1}, {"distance_Å": 0.9, "r²SCAN_eV": {"double_zeta": 293.7, "triple_zeta": 287.9, "quadruple_zeta": 286.8}, "triple_over_quadruple_in_%": 0.4}, {"distance_Å": 1.4, "r²SCAN_eV": {"double_zeta": 32.29, "triple_zeta": 31.71, "quadruple_zeta": 31.65}, "triple_over_quadruple_in_%": 0.2}, {"distance_Å": 1.8, "r²SCAN_eV": {"double_zeta": 4.16, "triple_zeta": 4.046, "quadruple_zeta": 4.048}, "triple_over_quadruple_in_%": -0.1}], "against_VASP": {"about": "How close VASP's PAW files can come. These are other runs than those above: r²SCAN without spin and with Fermi smearing of 0.3 eV, for the pair and its atoms, so that both codes treat spin and occupations alike. The values are free energies. VASP had its PBE-made files, a cubic box of 11 Å and the stated cutoff. Its error is against PySCF with all electrons, and includes those of its frozen cores, its overlapping spheres, its cutoff and its box, and that of PySCF's basis. The box's reached 3.5% in tests with Cs, at 3 eV. VASP's error is given as a percentage only where the all-electron repulsion is over 3 eV. A null is a run that didn't converge or finish, as VASP's may not where its spheres overlap far.", "values": [{"distance_Å": 1.0, "all_electrons_eV": 181.3, "VASP_eV": {"Co and Tl at 400 eV": -12.18, "Co_pv and Tl_d at 400 eV": 97.87, "Co_sv_GW and Tl_sv_GW at 900 eV": 218.8}, "error_in_%": {"Co and Tl at 400 eV": -106.7, "Co_pv and Tl_d at 400 eV": -46.0, "Co_sv_GW and Tl_sv_GW at 900 eV": 20.7}}, {"distance_Å": 1.1, "all_electrons_eV": 116.8, "VASP_eV": {"Co and Tl at 400 eV": -14.58, "Co_pv and Tl_d at 400 eV": 61.75, "Co_sv_GW and Tl_sv_GW at 900 eV": 130.4}, "error_in_%": {"Co and Tl at 400 eV": -112.5, "Co_pv and Tl_d at 400 eV": -47.1, "Co_sv_GW and Tl_sv_GW at 900 eV": 11.7}}, {"distance_Å": 1.2, "all_electrons_eV": 75.24, "VASP_eV": {"Co and Tl at 400 eV": -13.01, "Co_pv and Tl_d at 400 eV": 42.4, "Co_sv_GW and Tl_sv_GW at 900 eV": 79.67}, "error_in_%": {"Co and Tl at 400 eV": -117.3, "Co_pv and Tl_d at 400 eV": -43.6, "Co_sv_GW and Tl_sv_GW at 900 eV": 5.9}}, {"distance_Å": 1.3, "all_electrons_eV": 47.96, "VASP_eV": {"Co and Tl at 400 eV": -9.678, "Co_pv and Tl_d at 400 eV": 30.89, "Co_sv_GW and Tl_sv_GW at 900 eV": 49.42}, "error_in_%": {"Co and Tl at 400 eV": -120.2, "Co_pv and Tl_d at 400 eV": -35.6, "Co_sv_GW and Tl_sv_GW at 900 eV": 3.0}}, {"distance_Å": 1.4, "all_electrons_eV": 30.28, "VASP_eV": {"Co and Tl at 400 eV": -6.154, "Co_pv and Tl_d at 400 eV": 22.76, "Co_sv_GW and Tl_sv_GW at 900 eV": 30.76}, "error_in_%": {"Co and Tl at 400 eV": -120.3, "Co_pv and Tl_d at 400 eV": -24.9, "Co_sv_GW and Tl_sv_GW at 900 eV": 1.6}}, {"distance_Å": 1.5, "all_electrons_eV": 18.83, "VASP_eV": {"Co and Tl at 400 eV": -3.337, "Co_pv and Tl_d at 400 eV": 16.24, "Co_sv_GW and Tl_sv_GW at 900 eV": 19.03}, "error_in_%": {"Co and Tl at 400 eV": -117.7, "Co_pv and Tl_d at 400 eV": -13.7, "Co_sv_GW and Tl_sv_GW at 900 eV": 1.1}}, {"distance_Å": 1.6, "all_electrons_eV": 11.35, "VASP_eV": {"Co and Tl at 400 eV": -1.539, "Co_pv and Tl_d at 400 eV": 10.9, "Co_sv_GW and Tl_sv_GW at 900 eV": 11.48}, "error_in_%": {"Co and Tl at 400 eV": -113.6, "Co_pv and Tl_d at 400 eV": -4.0, "Co_sv_GW and Tl_sv_GW at 900 eV": 1.2}}, {"distance_Å": 1.8, "all_electrons_eV": 3.247, "VASP_eV": {"Co and Tl at 400 eV": -0.438, "Co_pv and Tl_d at 400 eV": 3.543, "Co_sv_GW and Tl_sv_GW at 900 eV": 3.313}, "error_in_%": {"Co and Tl at 400 eV": -113.5, "Co_pv and Tl_d at 400 eV": 9.1, "Co_sv_GW and Tl_sv_GW at 900 eV": 2.1}}, {"distance_Å": 2.0, "all_electrons_eV": -0.163, "VASP_eV": {"Co and Tl at 400 eV": -0.953, "Co_pv and Tl_d at 400 eV": -0.052, "Co_sv_GW and Tl_sv_GW at 900 eV": -0.13}}, {"distance_Å": 2.2, "all_electrons_eV": -1.509, "VASP_eV": {"Co and Tl at 400 eV": -1.651, "Co_pv and Tl_d at 400 eV": -1.464, "Co_sv_GW and Tl_sv_GW at 900 eV": -1.487}}, {"distance_Å": 2.4, "all_electrons_eV": -1.958, "VASP_eV": {"Co and Tl at 400 eV": -1.984, "Co_pv and Tl_d at 400 eV": -1.932, "Co_sv_GW and Tl_sv_GW at 900 eV": -1.942}}]}, "notes_on_the_results": {"doubts": ["At 1.3, 1.4, 1.5 Å a coupled-cluster amplitude is over 0.25, so one determinant describes the pair poorly, and MP2 and CCSD(T) are less sure there.", "At 1.5, 1.6, 1.8 Å MP2 is over 1.5 eV and over 10% from CCSD(T), so its second order isn't enough there."]}, "run_times": ["a free atom's levels in PySCF, in r²SCAN and then Hartree–Fock, to choose its frozen core, 2 runs (1 atoms): 7 to 9 s each on 16 vCPUs (AMD EPYC).", "all-electron runs of a free atom in PySCF: a search of its configurations in r²SCAN, and then LDA, PBE0, ωB97M-V, Hartree–Fock, MP2 and CCSD(T), 2 runs (1 atoms): 54 to 96 s each on 16 vCPUs (AMD EPYC, Intel Xeon).", "all-electron runs of the pair at each distance in PySCF: a search of its configurations in r²SCAN, and then LDA, PBE0, ωB97M-V, Hartree–Fock, MP2 and CCSD(T) (2 atoms): 12,360 s on 32 vCPUs (Intel Xeon).", "a search of the pair's configurations, in all-electron Hartree–Fock in PySCF (2 atoms): 6,671 s on 32 vCPUs (Intel Xeon).", "all-electron runs of a free atom in PySCF, from each high-spin filling of its s and d orbitals: r²SCAN, LDA, PBE0, ωB97M-V, Hartree–Fock, MP2 and CCSD(T) (1 atoms): 125 s on 16 vCPUs (AMD EPYC).", "all-electron r²SCAN single points without spin in PySCF, of the pair and its atoms (2 atoms): 411 s on 16 vCPUs (AMD EPYC)."]}